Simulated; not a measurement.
{"formula": "Sr2Pd3Ge2", "space_group": "C2/m", "property": "relaxed structure and formation energy", "method": {"name": "r²SCAN", "program": "dft", "known_error": "On alloys and other crystals with few anions or none in our tests, it missed measured formation enthalpies by 0.05 eV per atom and volumes by 1.5% on average. Its competing phases and elements may have used any of our builds. Put on one zero, their energies agreed within 0.13 meV per atom in nine of ten, but about one magnetic run in fifty ended in another state."}, "notes": ["A learned potential took the relaxation's first steps, and DFT finished it. No distortion of lower symmetry was looked for, except any that an order of spins or orbitals brings, so the crystal may be unstable against one.", "The hull is built from a list of measured and predicted phases of these elements, in the same method. Most of those were relaxed by a learned potential and then loosely by DFT, which in a few left the potential's cell as it was.", "In our tests the cohesive energies of 22 transition metals missed by 0.4 eV per atom on average, and a compound carries its elements' errors in proportion.", "The states at the Fermi level are averaged over about 0.1 eV.", "A label such as Pd1 counts that element's sites, in the structure's order.", "The formation energy is relative to fcc Sr (ferromagnetic in r²SCAN, unlike the real metal; the moments lower that metal by about 8 meV per Sr atom), fcc Pd (ferromagnetic in r²SCAN, unlike the real metal; the moments lower that metal by about 10 meV per Pd atom) and diamond Ge.", "Our list of phases has no other structure of this formula, so none was compared."], "structure": {"cell": {"a": 11.43, "b": 4.046, "c": 7.289, "beta": 114.5}, "sites": [["Sr", "4i", 0.3757, 0, 0.2369], ["Pd", "2a", 0, 0, 0], ["Pd", "4i", 0.1557, 0, 0.418], ["Ge", "4i", 0.3492, 0, 0.7786]], "relaxed_in": "r²SCAN", "before_relaxation": {"source": "a calculated one from the Alexandria database", "space_group": "C2/m", "cell": {"a": 11.445, "b": 4.072, "c": 7.367, "beta": 114.82}, "sites": [["Sr", "4i", 0.3748, 0, 0.2371], ["Pd", "2a", 0, 0, 0], ["Pd", "4i", 0.1535, 0, 0.4199], ["Ge", "4i", 0.3499, 0, 0.7801]]}}, "values": {"formation_energy_eV_per_atom": -0.709, "energy_above_hull_meV_per_atom": 52, "cohesive_energy_eV_per_atom": 4.09, "band_gap_eV": 0.0, "states_at_fermi_level_per_eV_per_atom": 0.22, "unenhanced_sommerfeld_coefficient_mJ_per_K2_per_mol_of_atoms": 0.51, "density_g_per_cm3": 6.93, "volume_Å3_per_atom": 21.91, "magnetic_order": "none", "dimensions_of_bonding": 3, "is_polar": false, "nearest_neighbours_Å": {"Pd–Ge": 2.47, "Sr–Ge": 3.19}, "neighbours": {"Sr": "4 Ge (1 at 3.19, 1 at 3.23 and 2 at 3.24 Å), 8 Pd at 3.29 to 3.91 Å and 5 Sr (1 at 3.71, 2 at 4.01 and 2 at 4.05 Å)", "Pd1": "4 Ge at 2.71 Å, 2 Pd at 2.82 Å and 4 Sr at 3.34 Å", "Pd2": "3 Ge (2 at 2.47 and 1 at 2.64 Å), 3 Pd (1 at 2.82 and 2 at 2.83 Å) and 5 Sr (1 at 3.29, 2 at 3.36 and 2 at 3.55 Å)", "Ge": "5 Pd (2 at 2.47, 1 at 2.64 and 2 at 2.71 Å) and 4 Sr (1 at 3.19, 1 at 3.23 and 2 at 3.24 Å)"}, "shortest_distances_of_other_pairs_Å": {"Ge–Ge": 3.62}, "lowest_mixture_of_other_formulas": [{"formula": "SrPdGe", "space_group": "P2_1/c", "share_of_atoms": 0.643, "formation_energy_eV_per_atom": -0.797, "structure_is_from": "Alexandria"}, {"formula": "SrPd3Ge", "space_group": "I4_1md", "share_of_atoms": 0.357, "formation_energy_eV_per_atom": -0.696, "structure_is_by_analogy": true}], "energy_above_that_mixture_meV_per_atom": 52}, "notes_on_the_results": {"notes": ["No lower state came from starting with parallel spins.", "Its electrons could fill whole bands, but these overlap the next by at least 1.77 eV."]}, "run_times": {"relaxation_and_ground_state": ["The learned potential PET-MAD, first guess at the structure, which DFT may not use (7 atoms): 13 s on 4 vCPUs (AMD EPYC).", "r²SCAN single point, 4 runs (7 atoms): from 7 s (225 k-points, light settings) to 16 s (225 k-points, spin-polarised, light settings) on 4 vCPUs (AMD EPYC), summing to 49 s.", "r²SCAN single point (7 atoms, 576 k-points): 11 s on 16 vCPUs (AMD EPYC).", "r²SCAN relaxation (7 atoms, 240 k-points, 5 steps): 15 s on 16 vCPUs (Intel Xeon).", "r²SCAN single point with band energies (7 atoms, 300 k-points, bands at 386 k-points): 13 s on 16 vCPUs (AMD EPYC).", "Together these used 15 vCPU-minutes."]}}